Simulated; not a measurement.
{"formula": "AlTi4N3", "space_group": "P6_3/mmc", "property": "the optical frequencies, with the atoms that move in each", "method": {"name": "lattice dynamics at Γ, starting from the crystal as relaxed in SCAN", "program": "VASP 6.6.1", "run_in": "SCAN", "as_run": ["VASP calculated the vibrations at Γ from displacements in SCAN, for the relaxed crystal."], "in_general": "The harmonic frequencies at the zone centre of the primitive cell are calculated in the ground state's own method and magnetic order, for a metal or an insulator. They leave out the longitudinal shift, anharmonicity and the rest of the zone, so they can't show that a crystal is stable. Against 15 or more crystals' measurements, r²SCAN's and HSE06's highest frequency was typically 2 or 3% off, more if soft. Our DFT code gives the force constants, or VASP the forces on displaced atoms, from which our own scripts take them. The scripts impose the crystal's symmetry and the acoustic sum rule, and find the modes."}, "notes": ["VASP calculated the vibrations at Γ from displacements in SCAN, for the relaxed crystal."], "values": {"lowest_optical_vibration_at_Γ_in_cm⁻¹": 70, "highest_vibration_at_Γ_without_the_longitudinal_shift_in_cm⁻¹": 614}, "structure": {"cell": {"a": 2.976, "c": 23.347}, "sites": [["Al", "2c", "1/3", "2/3", 0.25], ["Ti", "4e", 0, 0, 0.1544], ["Ti", "4f", "1/3", "2/3", 0.0539], ["N", "2a", 0, 0, 0], ["N", "4f", "1/3", "2/3", 0.6053]], "relaxed_in": "SCAN", "starting_structure": "a measured one from the Crystallography Open Database"}, "notes_on_the_results": {"notes": ["Optical vibrations at Γ in cm⁻¹, each with the element that has the largest share of its kinetic energy: 70 (×2, 81% Ti), 99 (×2, 62% Ti), 104 (81% Ti), 144 (×2, 88% Ti), 159 (66% Ti), 162 (×2, 66% Al), 186 (×2, 63% Al), 214 (×2, 97% Ti), 218 (×2, 74% Ti), 229 (88% Ti), 236 (×2, 93% Ti), 236 (×2, 100% Ti), 283 (50% Al), 338 (62% Al), 349 (96% Ti), 382 (59% Ti), 406 (100% Ti), 414 (87% Ti), 504 (×2, 90% N), 504 (×2, 90% N), 566 (82% N), 568 (83% N), 577 (88% N), 579 (88% N), 588 (×2, 89% N), 589 (×2, 89% N), 598 (×2, 88% N), 600 (×2, 88% N), 605 (95% N), 614 (95% N).", "Each element's frequency in cm⁻¹, if one of its atoms moved in every primitive cell, all in step, with the other atoms held, as a root mean square over sites and directions: Al 228, Ti 274 and N 541. That leaves out the forces between an atom and its own copies, the nearest 3.0 Å away, so an atom that moved alone could be far faster. The root mean square of all the frequencies at Γ, with the three acoustic ones as zero, is 392 cm⁻¹."]}, "run_times": {"this_calculation": ["VASP, SCAN forces in one displaced cell for Γ phonons, 12 runs (16 atoms, 867 k-points): 17 to 70 min each on 16 vCPUs (AMD EPYC), summing to 9.2 h."]}}